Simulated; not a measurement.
{"formula": "Ca2FePdN", "space_group": "P4/mmm", "property": "optical response and colour of a metal", "method": {"name": "r²SCAN", "program": "dft", "known_error": "In our tests on 21 metals, its reflectance near 633 nm missed the measured one by 4 percentage points in the median, but by 19 to 28 in copper, TiN and AuAl₂, and in an earlier test by 38 in VN."}, "notes": ["The spectrum is that of independent particles, without local fields or spin–orbit coupling. The free electrons' damping isn't calculated, but taken as 0.1 eV. The transitions between bands are smeared by 0.1 eV, and their lifetimes, which would smooth peaks and dips, are left out.", "A reflectance is a flat surface's at normal incidence, and the colour is that of its mirror reflection in daylight. They and ε are means over polarisations. The film is free-standing and has that mean ε, and the sunlight is AM1.5G. The sphere is far smaller than the wavelength, and a value for a range is a mean over photon energy.", "These are the figures of the magnetic order that is given, and can change much with that order. The plasma energy and colour can be far off if the moments are false.", "The lowest plasmon is taken as the first energy at which ε₁ rises through zero with an ε₂ under 2, or under 5 if that zero is sharp. The strongest peak of energy loss can lie far higher. Over 8 eV ε₁ often grazes zero, so the plasmon can be many eV wide, and another zero could have counted. Its energy hasn't been tested against measurement.", "The remaining notes are on the crystal's structure and ground state.", "r²SCAN can give a metal moments that are too large, or that the real one lacks, and can choose the wrong order.", "r²SCAN puts the magnetic metals Cr, Fe and Co too low in energy beside many of their compounds, so this crystal's energy above the hull may be too high."], "values": {"unscreened_plasma_energy_of_free_electrons_eV": 1.87, "least_unscreened_plasma_energy_over_polarisations_eV": 1.67, "polarisation_of_plasmon_and_onset": "along c", "lowest_plasmon_eV": 9.69, "interband_onset_eV": null, "reflectance_percent": {"450 nm": 50, "550 nm": 55, "633 nm": 54, "650 nm": 54}, "permittivity_at_633_nm": {"ε1": -0.71, "ε2": 18}, "interband_ε2": {"0.5 eV": 13, "0.75 eV": 15, "1 eV": 19, "1.25 eV": 24, "1.5 eV": 27, "2 eV": 17, "3 eV": 8.6, "5 eV": 3.1}, "plasmonic_quality_−ε1/ε2_at_633_nm": 0.04, "colour_CIELAB": {"L*": 78, "a*": -1, "b*": 4, "C*": 4}, "sunlight_absorbed_by_an_opaque_piece_percent": 48, "daylight_through_a_10_nm_film_percent": 29, "width_of_hyperbolic_range_eV": 0.0, "absorption_of_a_small_sphere_in_water_um2_per_um3": {"400 to 700 nm": 22, "700 to 1350 nm": 4.4}, "mean_interband_ε2_from_800_to_2500_nm": 20}, "structure": {"cell": {"a": 4.982, "c": 3.647}, "sites": [["Ca", "2e", 0, 0.5, 0.5], ["Fe", "1a", 0, 0, 0], ["Pd", "1c", 0.5, 0.5, 0], ["N", "1b", 0, 0, 0.5]], "relaxed_in": "r²SCAN", "starting_structure": "a calculated one from the Alexandria database"}, "ground_state": {"method": "r²SCAN", "program": "dft", "energy_above_hull_meV_per_atom": 47, "magnetic_order": "antiferromagnetic"}, "notes_on_the_results": {"notes": ["The free electrons' plasma energy is 1.87 eV (1.7 across c and 2.2 along c). The plasmon is given for light polarised along c, where the crystal conducts best. That polarisation's ε₁ first rises through zero at 0.38 eV, but with an ε₂ of 14 that is too damped to count as a plasmon. The lowest zero that is sharp, or has little loss, is the plasmon at 9.69 eV.", "Up to 8 eV, the mean ε₂ of the transitions between bands has local peaks of 27 at 1.5 eV and 4.0 at 6.2 eV. For light polarised along c, the ε₂ of the transitions between bands is already over 1 at 0.3 eV, the lowest energy that is looked at, so no onset is given. A clear window, in which it stays under 1 just above the plasmon, is looked for only where the plasmon lies under 5 eV.", "At 633 nm, by axis, ε is −5.3 + 19i across c and 8.5 + 16i along c. Depending on the polarisation, it reflects 59% across c and 44% along c, a contrast of 15 points.", "Between 0.5 and 5 eV, a small sphere of it in water absorbs with its most prominent peak at 4.16 eV, where its cross-section for each volume is 81 μm² per μm³ and ε is −0.88 + 3.3i for the polarisation that absorbs most. The sphere's plasmon needs ε₁ near −3.5 and a small ε₂.", "From 5.41 eV to 7.24 eV, ε₁ is negative for one polarisation and positive for another, and that is the widest of several such stretches. But to count as hyperbolic it has to be larger in size than ε₂ in both, and no such range is 0.05 eV wide. Within that stretch it comes nearest at 6.76 eV, where ε is 1.1 + 3.2i across c and −0.83 + 2.4i along c."]}, "run_times": {"this_property": ["r²SCAN single point with independent-particle optics (10 atoms, 8×8×8 k-mesh, 155 bands, k·p interpolation between the k-points, spin-polarised): 68 s on 16 vCPUs (AMD EPYC)."]}}